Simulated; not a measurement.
{"formula": "Ba3MnN3", "space_group": "P6_3/m", "property": "vacancy", "of": {"defect": "N vacancy", "charge": 0}, "method": {"name": "r²SCAN supercell, relaxed in a fixed cell", "program": "dft", "known_error": "In 25 pure metals the vacancy's energy was 0.3 eV from the measured one on average and up to 1.1 eV off; no alloy or metallic compound was checked, and of magnetic compounds only two oxides, whose O vacancies were 0.3 and 0.9 eV too high."}, "notes": ["The remaining notes are on the crystal's structure and ground state.", "r²SCAN can give a metal moments that are too large, or that the real one lacks, and can choose the wrong order."], "caution": "The crystal's structure or ground state is in some doubt; see the notes after the results.", "structure": {"cell": {"a": 8.192, "c": 5.48}, "sites": [["Ba", "6h", 0.3626, 0.0834, 0.25], ["Mn", "2c", "1/3", "2/3", 0.25], ["N", "6h", 0.1331, 0.6829, 0.25]], "relaxed_in": "r²SCAN", "starting_structure": "a calculated one from the Materials Project"}, "values": {"formation_energy_with_its_atom_put_in_its_element_eV": null, "element_as": null, "change_of_net_moment_muB": null}, "ground_state": {"method": "r²SCAN", "program": "dft", "energy_above_hull_meV_per_atom": 0, "magnetic_order": "antiferromagnetic"}, "notes_on_the_results": {"notes": ["Its energy isn't settled. The crystal itself has a lower form, into which the defect lets it relax. With the atom put back, the supercell of 56 atoms relaxes to 6 meV per atom under the crystal, or 0.32 eV in all. There Ba has moved furthest, by 0.05 Å, and to within 0.1 Å the space group is P-1. In a metal, so small a gain may come from the sampling of k-points. In a supercell of 56 atoms that repeats every 9.9 Å, the calculation gave 2.69 eV for the vacancy, against N₂ molecules. The vacancy is set against the supercell relaxed without it, which lies 0.32 eV under the undistorted crystal. The cell's net moment changed by 1.01 μB. A lone vacancy's energy in this crystal may be very different, so nothing here counts as a value. A learned potential (PET-OMat) gave DFT its first guess.", "The remaining notes are on the crystal's structure and ground state.", "Without a U, r²SCAN may turn an insulating nitride with moments into a metal: in our tests HSE06 opened a gap of over 0.3 eV in 12 of 40 such metals."]}, "run_times": {"this_property": ["The learned potential PET-OMat, relaxations of a supercell with a vacancy (55 atoms, 1 defect position): 50 s on 16 vCPUs (AMD EPYC).", "r²SCAN relaxation in a fixed cell, 2 runs (18 k-points, spin-polarised): 4.8 min (56 atoms, 11 steps) and 7.5 min (55 atoms, 16 steps) on 16 vCPUs (AMD EPYC).", "r²SCAN single point, 4 runs (spin-polarised): from 2.0 min (14 atoms, 480 k-points) to 19 min (56 atoms, 120 k-points) on 16 vCPUs (AMD EPYC), summing to 42 min.", "r²SCAN single point (14 atoms, 72 k-points, spin-polarised): 4.3 min on 4 vCPUs (AMD EPYC).", "Together these used 15 vCPU-hours.", "Its runs, timed or not, include those on the perfect crystal, but not any shared ones behind its element's energy."]}}